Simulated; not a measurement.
{"formula": "Zr6In2C", "space_group": "P4/mmm", "property": "orbital make-up of the electronic states", "method": {"name": "r²SCAN, with Löwdin's projections of the states", "program": "our DFT code", "known_error": "In our tests on 61 crystals, our DFT code and VASP agreed within 0.05 eV on a centre and 1 point on a share nine times in ten, but another choice of orbitals often changes a share by 10 to 60% of itself, and typically moves a centre by 0.1 eV, or by 0.3 for an early metal's d and 0.7 for a metal's p."}, "notes": ["Our DFT code projects the states on free atoms' orbitals, made orthogonal by Löwdin's method, and our own script averages over energy, so counts and shares are approximate.", "A shell's centre is the mean energy of the middle 80% of its filled states, over all its element's atoms, and its marks are the means around their 10% and 90% points. Its count includes its share of the bonds, so a formally empty shell has one too.", "Energies are from the Fermi level, and states are counted down to −17 eV. A shell may have gaps between its marks, so its centre is a mean and needn't be a level. Weight in a distant band can pull a mark far out, and the centre too.", "Densities of states are of both spins, and are converged to about 5%, except beside narrow peaks and in dips. Those at the Fermi level are averaged over about 0.1 eV, so beside a steep edge they take in its tail.", "The rest of the states lies in shells that aren't named, such as most elements' outer s, or in no orbital, as between the atoms. Most metals' empty p shells aren't projected on, so their neighbours' counts and shares take in part of that weight.", "These states are calculated without spin–orbit coupling, which would split In 5p."], "caution": "The crystal's structure or ground state is in some doubt; see the notes after the results.", "values": {"filled_shells": {"Zr 4d": {"electrons_per_atom": 3.0, "centre_eV": -1.86, "lower_mark_eV": -5.0, "upper_mark_eV": -0.3}, "In 5s": {"electrons_per_atom": 1.1, "centre_eV": -6.4, "lower_mark_eV": -7.1, "upper_mark_eV": -4.8}, "In 5p": {"electrons_per_atom": 2.5, "centre_eV": -2.39, "lower_mark_eV": -4.1, "upper_mark_eV": -1.4}, "C 2p": {"electrons_per_atom": 3.3, "centre_eV": -3.55, "lower_mark_eV": -4.8, "upper_mark_eV": -2.0}}, "states_at_the_fermi_level_per_eV_per_atom": 0.75, "mean_states_per_eV_per_atom_in_ranges_from_the_fermi_level": {"−1.5 to 0 eV": 0.65, "−0.3 to 0 eV": 0.68, "0 to 0.3 eV": 0.9, "0 to 1.5 eV": 0.85}, "shares_at_the_fermi_level_percent": {"Zr 4d": 86, "In 5p": 5, "C 2p": 2, "the rest": 7}, "states_at_the_fermi_level_per_eV_per_atom_of_its_element": {"Zr 4d": 0.97, "In 5s": 0.011, "In 5p": 0.16, "C 2p": 0.13}}, "structure": {"cell": {"a": 4.562, "c": 8.9}, "sites": [["Zr", "2e", 0, 0.5, 0.5], ["Zr", "2f", 0, 0.5, 0], ["Zr", "2g", 0, 0, 0.2592], ["In", "2h", 0.5, 0.5, 0.2502], ["C", "1a", 0, 0, 0]], "relaxed_in": "r²SCAN", "starting_structure": "a calculated one, made by putting other elements into a structure from the Materials Project or the Crystallography Open Database and relaxing it with the learned potential PET-OMat"}, "ground_state": {"method": "r²SCAN", "program": "our DFT code", "energy_above_hull_meV_per_atom": 39, "magnetic_order": "antiferromagnetic"}, "notes_on_the_results": {"notes": ["Within 1.5 eV of the Fermi level the density of states, per eV and atom and averaged over about 0.1 eV, is highest (1.22) at +0.35 eV. Within 1.5 eV of the Fermi level it is lowest (0.51) at −0.60 eV.", "The remaining notes are on the crystal's structure and ground state.", "DFT often gives a metal weak moments that the real one lacks, so this one's may not be real."]}, "run_times": {"this_property": ["Our DFT code, r²SCAN single point with density of states (9 atoms, 256 k-points, 1,800-point k-mesh for the density of states, spin-polarised): 78 s on 16 vCPUs (AMD EPYC)."]}}